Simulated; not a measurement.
{"property": "how strain changes a point defect's energies", "host": "fluorite-type NiSi2", "formula": "NiSi2", "defect": "S on a site of Si", "symbol": "S_Si", "method": "Plane-wave PAW DFT, in a supercell of 96 sites with 6×6×6 k-points, Methfessel–Paxton smearing of 0.2 eV and the defect's own symmetry, at 0 K and without vibrations, dispersion or spin–orbit coupling. It started on that site and was rattled and relaxed, and no other site was searched. PBEsol relaxed the atoms to 0.005 eV/Å without strain, and to 0.01 at each strain of the series. r²SCAN and RPBE each moved the atoms again, without strain. Each method has its own lattice and elastic constants, and its cutoff's middle is 390 eV in PBEsol, 570 eV in r²SCAN and 390 eV in RPBE. Each relaxed cell was searched for lower electronic states of that symmetry. A strained one starts from the unstrained structure and magnetic order, so another form may come lower under strain. Dipoles come from the stress less the perfect supercell's, averaged over the defect's own symmetry.", "known_error": "On about 4×4×4 k-points the main method (PBEsol, or RPBE in Fe, Co and Ni) missed 63 measured volumes of solutes and vacancies in elemental metals by just over 25% of their mean size on average, with every clear sign right, which narrowly fails a mark that was set beforehand. It was worst in iron and for both vacancies that were checked, whose contractions came out about twice the measured ones. No compound was checked. The series' departures from straight lines depend on the k-mesh, and are unsure.", "definitions": "Strain and stress are positive in tension. The conventional cell's a lies along x and its b in the plane of x and y, and tensors are listed as xx, yy, zz, yz, xz and xy. The elastic dipole is minus the formation energy's slope in the strain, with the atoms' chemical potentials fixed. The relaxation volume is that energy's slope in the pressure, where 1 Å³ is 6.24 meV/GPa. It's the crystal's change of volume at a fixed number of sites. An atom's listed neighbours are only its nearest, and may leave out bonds that are over about a tenth longer. Under biaxial strain the crystal is a film on the named plane with a free face, and under uniaxial stress a bar along the named direction with free sides, both by linear elasticity.", "notes": [], "host_crystal": {"space_group": "Fm-3m", "a_b_c_Å": {"PBEsol": [5.39, 5.39, 5.39], "r²SCAN": [5.386, 5.386, 5.386], "RPBE": [5.479, 5.479, 5.479]}, "volume_per_atom_Å3": {"PBEsol": 13.05, "r²SCAN": 13.02, "RPBE": 13.7}, "bulk_modulus_GPa": {"PBEsol": 160, "r²SCAN": 162, "RPBE": 138}, "elastic_constants_in_PBEsol_GPa": {"C11": 198, "C12": 141, "C44": 81}}, "structure_in_PBEsol": {"point_group_within_0.04_Å": "-43m", "in_words": "One S has 4 Ni at 2.35 Å, and lies on a site of Si, which in the perfect crystal has 4 neighbours at a mean 2.33 Å.", "nearest_atoms_Å": ["S 0.00 0.00 0.00", "Ni -1.35 -1.35 -1.35", "Ni 1.35 1.35 -1.35", "Ni 1.35 -1.35 1.35", "Ni -1.35 1.35 1.35"]}, "Bader_charges_and_volumes_in_PBEsol": "S -0.51 e and 16.1 Å³; the perfect host's Ni -0.98 e and 13.4 Å³; the perfect host's Si +0.49 e and 12.9 Å³", "elastic_dipole_eV": {"PBEsol": [2.7, 2.7, 2.7, 0.0, 0.0, 0.0], "r²SCAN": [4.2, 4.2, 4.2, 0.0, 0.0, 0.0], "RPBE": [3.1, 3.1, 3.1, 0.0, 0.0, 0.0]}, "relaxation_volume_Å3": {"PBEsol": 2.7, "r²SCAN": 4.2, "RPBE": 3.6}, "slopes_of_the_formation_energy": {"meV_per_%_of_biaxial_strain": {"(0 0 1)": {"PBEsol": -16, "r²SCAN": -26, "RPBE": -18}}, "meV_per_%_of_strain_under_uniaxial_stress": {"[1 0 0]": {"PBEsol": -5, "r²SCAN": -8, "RPBE": -5}}}, "agreement_of_the_methods": "Each of the defect's volumes and slopes has 3 methods. Of the 2 that aren't close to zero, they agree on every sign, and their range is a median 37% of the largest size.", "series_in_PBEsol": {"hydrostatic_pressure": {"volume_change_%": [-1.5, 0.0, 1.5], "pressure_GPa": [2.49, 0.0, -2.32], "defect": {"change_in_formation_energy_meV": [42, 0, -41], "mean_distance_from_S_to_its_4_nearest_Ni_Å": [2.333, 2.346, 2.358]}}, "biaxial_strain_on_(0 0 1)": {"strain_%": [-2.0, -1.0, 0.0, 1.0, 2.0], "stress_GPa": [-3.0, -1.44, 0.0, 1.37, 2.76], "volume_change_per_unit_strain": 0.57, "defect": {"change_in_formation_energy_meV": [49, 21, 0, -15, -36], "mean_distance_from_S_to_its_4_nearest_Ni_Å": [2.337, 2.341, 2.346, 2.35, 2.356]}}, "uniaxial_stress_along_[1 0 0]": {"strain_%": [-1.0, 0.0, 1.0], "stress_GPa": [-0.8, 0.0, 0.81], "volume_change_per_unit_strain": 0.17, "defect": {"change_in_formation_energy_meV": [6, 0, -3], "mean_distance_from_S_to_its_4_nearest_Ni_Å": [2.344, 2.346, 2.347]}}}, "run_times": ["PBEsol relaxation, in the DFT code (96 atoms): 31 s on 16 vCPUs (Intel Xeon).", "PBEsol relaxation and search for lower states of the perfect supercell, in the DFT code (96 atoms): 55 s on 16 vCPUs (AMD EPYC).", "PBEsol relaxation and search for lower states, in the DFT code (96 atoms): 93 s on 16 vCPUs (AMD EPYC).", "PBEsol relaxations and searches for lower states under strain of the perfect supercell, in the DFT code, 3 runs (96 atoms): 97 to 246 s each on 16 vCPUs (AMD EPYC).", "PBEsol relaxations and searches for lower states under strain, in the DFT code, 3 runs (96 atoms): 192 to 1,308 s each on 16 vCPUs (AMD EPYC, Intel Xeon).", "r²SCAN relaxation and search for lower states of the perfect supercell, in the DFT code (96 atoms): 91 s on 16 vCPUs (AMD EPYC).", "r²SCAN relaxation and search for lower states, in the DFT code (96 atoms): 341 s on 16 vCPUs (Intel Xeon).", "RPBE relaxation and search for lower states of the perfect supercell, in the DFT code (96 atoms): 55 s on 16 vCPUs (AMD EPYC).", "RPBE relaxation and search for lower states, in the DFT code (96 atoms): 136 s on 16 vCPUs (Intel Xeon)."]}